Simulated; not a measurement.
{"material": "amorphous Ta₂O₅", "defect": "Cu in place of Ta", "method": "These results are calculated by density functional theory, in the hybrid HSE06 unless a key names another functional. The film is modelled by 6 periodic cells, with no surface, which were chosen from 8 for a low energy and a wide gap. First the learned potential PET-MAD-S 1.6 quenched them from the melt at about 70 K/ps, with springs to keep hot anions from pairing. r²SCAN then aged each by keeping whichever of over 100 local disturbances lowered it, and r²SCAN+rVV10 relaxed it to zero stress. Plain r²SCAN then relaxed its atoms once more. Each site is a random Ta atom of a cell. The film only relaxes about the defect, and isn't melted or annealed with it, so an impurity that was there during growth may be bonded otherwise. Our plane-wave PAW DFT code relaxed each charge at fixed volume and spin, first in r²SCAN (500 eV) from distorted starts and from the neighbouring charges' structures, and then in HSE06 (450 eV) from the best of those, at Γ. Spin–orbit coupling and zero-point motion are left out. Charged cells have Kumagai and Oba's correction, and vertical levels that of Gake et al., both in our own code, with the film's dielectric constants from perturbation theory in r²SCAN, at Γ in one to three of its cells.", "known_error": "In our tests, mostly on vacancies, H and main-group guests in oxides and nitrides, a site's thermodynamic level in HSE06 moved by 0.05 eV in VASP at the same structures (root mean square), by 0.2 in a cell four times as large, and by 0.2 with 60% more starts, which moved a mean of six sites by 0.1. Most hardly moved, and a few by 1 eV or more. Those starts moved HSE06's vertical levels by 0.4 eV, and formation energies in both HSE06 and r²SCAN by 0.2, apart from two sites in Si₃N₄. Where we compared them, HSE06's gaps of such cells lay from about 1.5 eV under measured ones (SiO₂ and AlN) to about 1 over (Nb₂O₅), so whether a level near an edge is in a real film's gap isn't settled.", "check_against_measurements": "In HSE06, eleven vertical levels in amorphous oxides were 0.9 eV from measured absorption, photoemission and detrapping energies (root mean square), which misses our bar of 0.6, though an absorption also has the attraction that these leave out. The error in a change was 1.2 eV, against 2.1 for predicting none. HSE06's thermodynamic levels in two silicate glasses failed against redox potentials in melts: under 80% of pairs were in order, and changes were worse than predicting none. A melt compensates each charge and these cells don't, and the errors follow the defect's charge, by about 1 eV for each unit.", "definitions": "A level is the Fermi level at which two relaxed charges are equal in energy, whatever barrier lies between them. A vertical level keeps the atoms of its first charge, and has no attraction between electron and hole. Each method's edges are its own highest filled and lowest empty levels of the same cell with nothing added. They can be tail states, and they and the film's own traps can lie on the miscoordinated atoms that a fast quench leaves. U is the level at which a charge gains an electron less that at which it loses one. It is given only at sites where every carrier is on or beside the defect, and the spin on the Cu changes in both steps with no bond between anions made or broken, so its mean needn't be the difference of the mean levels. A carrier counts as spread if under about half of it lies in a sphere of 15 atoms' volume. So small a cell can't hold a shallow, hydrogen-like state. A state with no unpaired electron is spin-restricted. Each method has its own state of each charge, which is the lowest that it found, except that one with a spread carrier has to be 0.7 eV lower to count, and one with a carrier trapped elsewhere 0.5 eV. Charges that weren't tried can be lower, as the film itself can trap further carriers. A bond is any contact within 0.45 Å of the covalent radii's sum that no third atom bridges at over 80°. Formation energies have the Fermi level at the method's own valence edge, and exchange atoms with fcc Cu and bcc Ta. They leave out what the glass itself gained, where undoing the defect shows a gain. If the Cu held all the change, its formal valence would be the charge plus 5. An atom's spin or share is that in its Voronoi cell.", "charges_tried": ["0", "−1", "−2", "−3", "−4"], "site": "3 of 6", "place_angstrom": [5.32, 2.56, 7.62], "bonds_of_the_Ta_that_was_there_in_r2scan": "O at 1.90, O at 1.93, O at 1.93, O at 2.02, O at 2.08, O at 2.14 Å", "the_host_cells_atoms_by_number_of_bonds_in_r2scan": {"O": {"2": 53, "3": 22}, "Ta": {"5": 11, "6": 16, "7": 3}}, "structure_before_relaxing_made_from_the_r2scan_host": {"lattice_angstrom": [[11.624, -0.407, 0.183], [-0.397, 11.579, -0.076], [0.184, -0.077, 10.814]], "positions_angstrom": {"O1": [2.91, 5.74, 5.23], "O2": [9.47, 3.87, 9.41], "O3": [9.46, 6.57, 5.04], "O4": [4.05, 11.35, 11.11], "O5": [1.87, 8.79, 4.01], "O6": [4.8, 4.68, 3.79], "O7": [8.58, 9.22, 6.25], "O8": [9.9, 10.97, 2.96], "O9": [0.18, 5.49, 5.6], "O10": [2.19, 9.93, 1.69], "O11": [-0.23, 8.32, 6.18], "O12": [9.39, 3.57, 1.46], "O13": [-0.16, 4.14, 3.32], "O14": [2.23, 11.22, 5.72], "O15": [3.24, 1.93, 1.43], "O16": [4.48, 6.99, 6.96], "O17": [4.44, 8.81, 9.88], "O18": [5.48, 8.97, 5.09], "O19": [1.56, 3.87, 1.14], "O20": [4.92, 6.21, 9.63], "O21": [5.24, 0.93, 8.6], "O22": [9.74, 9.31, 0.92], "O23": [8.48, 1.84, 3.33], "O24": [10.16, 2.31, 7.24], "O25": [7.59, 8.34, 3.46], "O26": [4.18, 1.59, 3.75], "O27": [10.09, -0.37, 7.92], "O28": [4.41, 3.44, 9.27], "O29": [1.49, 6.33, 2.96], "O30": [11.2, 1.51, 1.53], "O31": [-0.09, 6.08, 8.19], "O32": [5.13, 4.33, 6.66], "O33": [-0.27, 8.4, 2.58], "O34": [5.94, 2.55, 2.35], "O35": [7.23, 10.84, 2.43], "O36": [6.73, 3.68, 8.77], "O37": [1.76, 13.21, -1.05], "O38": [2.32, 7.27, 9.05], "O39": [6.88, 7.98, 7.79], "O40": [6.9, 8.16, 10.64], "O41": [7.65, 4.67, 3.51], "O42": [7.25, 4.02, 0.59], "O43": [9.58, 0.05, 10.85], "O44": [4.47, 10.83, 3.06], "O45": [11.07, 4.9, 0.4], "O46": [9.02, 6.4, 2.07], "O47": [0.69, 7.58, 11.17], "O48": [9.08, 4.74, 6.98], "O49": [2.39, 8.75, 6.8], "O50": [6.99, 10.84, 4.9], "O51": [8.37, 1.56, 9.04], "O52": [4.29, 4.05, 0.85], "O53": [3.9, 2.04, 6.41], "O54": [9.53, 7.35, 7.84], "O55": [-0.35, 10.74, 5.89], "O56": [5.95, 5.96, 11.87], "O57": [0.88, 0.93, 7.91], "O58": [3.18, -1.08, 8.9], "O59": [7.08, 11.04, 7.51], "O60": [3.07, 7.34, 1.13], "O61": [5.25, 8.53, 2.11], "O62": [0.72, -0.31, 0.19], "O63": [7.61, 5.75, 9.79], "O64": [0.04, 9.92, 8.49], "O65": [0.96, 2.04, 5.49], "O66": [4.92, 9.73, 7.63], "O67": [6.52, 6.42, 5.03], "O68": [2.02, 0.41, 3.39], "O69": [6.92, -0.78, 10.13], "O70": [1.96, 4.55, 9.61], "O71": [7.03, 2.34, 6.74], "O72": [9.84, 0.5, 5.37], "O73": [8.9, 9.35, 9.11], "O74": [9.72, 6.78, 10.38], "O75": [2.49, 3.43, 3.85], "Ta76": [10.29, 7.63, 1.27], "Ta77": [10.3, 11.22, 1.13], "Ta78": [0.98, 6.12, 9.67], "Ta79": [8.75, 0.09, 3.91], "Ta80": [5.81, 4.73, 10.26], "Ta81": [4.82, 5.68, 5.52], "Ta82": [10.14, 9.24, 7.38], "Ta83": [10.43, 6.03, 6.7], "Ta84": [1.26, 9.54, 5.57], "Ta85": [11.37, 3.35, 1.74], "Ta86": [1.44, 5.05, 4.26], "Ta87": [9.15, 4.9, 10.83], "Ta88": [5.12, -0.74, 9.55], "Ta89": [1.64, 8.18, 2.1], "Ta90": [2.95, 3.08, 10.59], "Ta91": [7.98, 7.63, 9.27], "Ta92": [4.91, 7.6, 0.51], "Ta93": [6.03, 9.7, 3.36], "Ta94": [8.53, -0.27, 9.2], "Ta95": [7.65, 3.27, 2.39], "Ta96": [1.54, -0.26, 9.19], "Ta97": [6.67, 9.5, 6.53], "Ta98": [4.18, 3.25, 2.73], "Ta99": [2.67, 1.37, 5.02], "Ta100": [3.47, 0.06, 2.2], "Ta101": [11.16, 0.83, 6.7], "Ta102": [8.04, 6.6, 3.88], "Ta103": [8.47, 3.08, 7.84], "Ta104": [3.69, 8.22, 8.07], "Cu105": [5.32, 2.56, 7.62]}}, "gap_in_hse06_ev": 4.79, "gap_in_r2scan_ev": 3.71, "levels": [{"charges": "0/−1", "above_valence_edge_in_hse06_ev": 2.29, "below_conduction_edge_in_hse06_ev": 2.5, "above_valence_edge_in_r2scan_ev": 1.5, "notes_on_hse06": ["Here a carrier lies mainly on the film's atoms beyond the defect's first neighbours at charge 0, in a trap that the film has anyway or that the defect made."]}, {"charges": "−1/−2", "above_valence_edge_in_hse06_ev": 2.23, "below_conduction_edge_in_hse06_ev": 2.57, "above_valence_edge_in_r2scan_ev": 0.7, "notes_on_hse06": ["Here neither charge is the lowest anywhere in the gap."]}, {"charges": "−2/−3", "above_valence_edge_in_hse06_ev": 1.46, "below_conduction_edge_in_hse06_ev": 3.34, "above_valence_edge_in_r2scan_ev": 1.24}, {"charges": "−3/−4", "above_valence_edge_in_hse06_ev": 4.52, "below_conduction_edge_in_hse06_ev": 0.28, "above_valence_edge_in_r2scan_ev": 3.48}, {"charges": "0/−2", "above_valence_edge_in_hse06_ev": 2.26, "below_conduction_edge_in_hse06_ev": 2.53, "above_valence_edge_in_r2scan_ev": 1.1, "notes_on_hse06": ["Here a carrier lies mainly on the film's atoms beyond the defect's first neighbours at charge 0, in a trap that the film has anyway or that the defect made."]}, {"charges": "−1/−3", "above_valence_edge_in_hse06_ev": 1.84, "below_conduction_edge_in_hse06_ev": 2.95, "above_valence_edge_in_r2scan_ev": 0.97}, {"charges": "0/−3", "above_valence_edge_in_hse06_ev": 1.99, "below_conduction_edge_in_hse06_ev": 2.8, "above_valence_edge_in_r2scan_ev": 1.15, "notes_on_hse06": ["Here a carrier lies mainly on the film's atoms beyond the defect's first neighbours at charge 0, in a trap that the film has anyway or that the defect made."]}], "vertical_levels": [{"from_charge": "−1", "to_charge": "0", "above_valence_edge_in_hse06_ev": 0.6, "below_conduction_edge_in_hse06_ev": 4.19}, {"from_charge": "−1", "to_charge": "−2", "above_valence_edge_in_hse06_ev": 5.01, "below_conduction_edge_in_hse06_ev": -0.22, "notes_on_hse06": ["Here it lies within the conduction band."]}, {"from_charge": "−2", "to_charge": "−3", "above_valence_edge_in_hse06_ev": 2.71, "below_conduction_edge_in_hse06_ev": 2.09}, {"from_charge": "−3", "to_charge": "−2", "above_valence_edge_in_hse06_ev": 0.55, "below_conduction_edge_in_hse06_ev": 4.24}, {"from_charge": "−3", "to_charge": "−4", "above_valence_edge_in_hse06_ev": 5.31, "below_conduction_edge_in_hse06_ev": -0.52, "notes_on_hse06": ["Here it lies within the conduction band."]}, {"from_charge": "−4", "to_charge": "−3", "above_valence_edge_in_hse06_ev": 3.5, "below_conduction_edge_in_hse06_ev": 1.29}], "u_by_charge_in_hse06_ev": {"−3": 3.06}, "states_in_hse06": [{"charge": "0", "unpaired_electrons": 2, "carriers": "some trapped elsewhere in the film", "lowest_of_the_charges_tried_at_fermi_levels": "below 1.99 eV", "formation_energy_in_r2scan_ev": 11.47, "bonds_of_the_added_Cu": "O at 1.88, O at 1.89, O at 1.91, O at 2.06 Å", "new_bonds_between_anions": ["O36–O71 at 1.31 Å"], "atoms_with_most_spin": [{"atom": "Cu105", "spin": 0.78}, {"atom": "O71", "spin": 0.51, "from_the_added_atom_angstrom": 3.8, "bonds": "O at 1.31, Ta at 2.13 Å"}, {"atom": "O36", "spin": 0.49, "from_the_added_atom_angstrom": 2.7, "bonds": "O at 1.31, Ta at 2.08 Å"}], "other_minima": [{"uncorrected_energy_over_this_in_hse06_ev": 1.23, "unpaired_electrons": 0, "carriers": "on or beside the defect"}, {"uncorrected_energy_over_this_in_hse06_ev": 1.42, "unpaired_electrons": 2, "carriers": "on or beside the defect"}], "unpaired_electrons_tried_in_either_method": [0, 2, 4], "starts": {"HSE06": 5, "r²SCAN": 41}, "largest_force_ev_per_angstrom": 0.032, "relaxed_positions_of_atoms_that_moved_over_0.15_angstrom": {"O2": [9.62, 3.85, 9.49], "O6": [4.9, 4.5, 4.03], "O14": [2.18, 11.17, 5.48], "O15": [3.4, 1.96, 1.35], "O19": [1.5, 3.72, 1.08], "O21": [4.98, 0.95, 8.58], "O24": [10.63, 2.33, 7.35], "O28": [4.73, 3.43, 9.65], "O32": [5.01, 4.3, 6.95], "O36": [7.18, 2.9, 6.88], "O48": [9.22, 4.8, 7.07], "O52": [4.14, 4.29, 1.11], "O53": [3.56, 2.08, 6.29], "O56": [5.95, 6.08, 12.04], "O57": [1.05, 0.83, 7.75], "O63": [7.54, 5.58, 9.68], "O65": [0.84, 1.94, 5.23], "O67": [6.55, 6.29, 5.17], "O68": [2.0, 0.43, 3.13], "O70": [2.1, 4.6, 9.66], "O71": [8.06, 2.38, 6.06], "Ta80": [5.76, 4.87, 10.59], "Ta81": [4.82, 5.57, 5.74], "Ta88": [5.1, -0.61, 9.44], "Ta101": [11.29, 0.67, 6.59], "Ta103": [9.02, 3.06, 7.83], "Cu105": [4.63, 2.61, 7.76]}}, {"charge": "−1", "unpaired_electrons": 1, "carriers": "on or beside the defect", "formation_energy_in_r2scan_ev": 12.96, "correction_included_in_hse06_ev": 0.21, "bonds_of_the_added_Cu": "O at 1.87, O at 1.90, O at 1.91, O at 2.14 Å", "new_bonds_between_anions": ["O36–O71 at 1.46 Å"], "atoms_with_most_spin": [{"atom": "Cu105", "spin": 0.78}], "other_minima": [{"uncorrected_energy_over_this_in_hse06_ev": 0.79, "unpaired_electrons": 3, "carriers": "some trapped elsewhere in the film"}, {"uncorrected_energy_over_this_in_hse06_ev": 0.81, "unpaired_electrons": 3}, {"uncorrected_energy_over_this_in_hse06_ev": 0.83, "unpaired_electrons": 1}, {"uncorrected_energy_over_this_in_hse06_ev": 0.85, "unpaired_electrons": 1}], "unpaired_electrons_tried_in_either_method": [1, 3], "starts": {"HSE06": 7, "r²SCAN": 23}, "largest_force_ev_per_angstrom": 0.039, "relaxed_positions_of_atoms_that_moved_over_0.15_angstrom": {"O6": [4.9, 4.5, 4.05], "O14": [2.19, 11.17, 5.5], "O15": [3.41, 1.97, 1.36], "O19": [1.51, 3.71, 1.07], "O20": [4.9, 6.25, 9.77], "O21": [5.03, 0.94, 8.58], "O24": [10.5, 2.31, 7.25], "O25": [7.48, 8.28, 3.56], "O28": [4.76, 3.41, 9.67], "O32": [4.96, 4.32, 6.98], "O36": [7.06, 2.94, 6.71], "O46": [9.05, 6.48, 2.23], "O48": [9.22, 4.79, 7.05], "O51": [8.28, 1.65, 8.93], "O52": [4.15, 4.29, 1.13], "O53": [3.59, 2.06, 6.3], "O56": [5.96, 6.07, 12.04], "O57": [1.02, 0.85, 7.81], "O63": [7.52, 5.57, 9.64], "O65": [0.87, 1.96, 5.29], "O67": [6.53, 6.3, 5.21], "O68": [1.99, 0.44, 3.14], "O70": [2.15, 4.59, 9.66], "O71": [8.07, 2.12, 6.05], "O74": [9.6, 6.71, 10.45], "Ta80": [5.77, 4.87, 10.59], "Ta81": [4.81, 5.57, 5.75], "Ta101": [11.28, 0.72, 6.63], "Ta103": [8.78, 3.0, 7.62], "Cu105": [4.78, 2.57, 7.7]}}, {"charge": "−2", "unpaired_electrons": 2, "carriers": "on or beside the defect", "formation_energy_in_r2scan_ev": 13.66, "correction_included_in_hse06_ev": 0.51, "bonds_of_the_added_Cu": "O at 1.89, O at 1.91, O at 2.05, O at 2.11, O at 2.15, O at 2.22 Å", "atoms_with_most_spin": [{"atom": "Cu105", "spin": 0.98}, {"atom": "O36", "spin": 0.37, "from_the_added_atom_angstrom": 2.2, "bonds": "Ta at 2.01, Ta at 2.09, Cu at 2.15 Å"}, {"atom": "O71", "spin": 0.35, "from_the_added_atom_angstrom": 2.0, "bonds": "Ta at 1.85, Cu at 2.05 Å"}], "other_minima": [{"uncorrected_energy_over_this_in_hse06_ev": 0.23, "unpaired_electrons": 0}, {"uncorrected_energy_over_this_in_hse06_ev": 1.9, "unpaired_electrons": 0}, {"uncorrected_energy_over_this_in_hse06_ev": 2.56, "unpaired_electrons": 2, "carriers": "some trapped elsewhere in the film"}], "unpaired_electrons_tried_in_either_method": [0, 2], "starts": {"HSE06": 5, "r²SCAN": 24}, "largest_force_ev_per_angstrom": 0.024, "relaxed_positions_of_atoms_that_moved_over_0.15_angstrom": {"O1": [2.9, 5.57, 5.37], "O28": [4.45, 3.48, 9.44], "O53": [3.76, 2.04, 6.33], "O68": [2.0, 0.4, 3.23], "O71": [7.15, 2.38, 6.67], "Ta88": [5.1, -0.6, 9.45]}}, {"charge": "−3", "unpaired_electrons": 1, "carriers": "on or beside the defect", "lowest_of_the_charges_tried_at_fermi_levels": "above 1.99 eV and below 4.52 eV", "formation_energy_in_r2scan_ev": 14.9, "correction_included_in_hse06_ev": 0.95, "bonds_of_the_added_Cu": "O at 1.89, O at 1.90, O at 1.94, O at 2.17 Å", "atoms_with_most_spin": [{"atom": "Cu105", "spin": 0.79}], "unpaired_electrons_tried_in_either_method": [1], "starts": {"HSE06": 1, "r²SCAN": 12}, "largest_force_ev_per_angstrom": 0.028, "relaxed_positions_of_atoms_that_moved_over_0.15_angstrom": {"O1": [2.9, 5.57, 5.34], "O2": [9.61, 3.86, 9.48], "O14": [2.16, 11.18, 5.52], "O21": [5.08, 0.92, 8.57], "O24": [10.27, 2.36, 7.33], "O28": [4.43, 3.47, 9.44], "O32": [5.14, 4.16, 6.63], "O53": [3.6, 2.01, 6.28], "O65": [0.84, 2.02, 5.37], "O68": [1.95, 0.4, 3.16], "O71": [7.55, 2.46, 6.35], "Ta81": [4.84, 5.54, 5.59], "Cu105": [4.96, 2.52, 7.57]}}, {"charge": "−4", "unpaired_electrons": 0, "carriers": "on or beside the defect", "lowest_of_the_charges_tried_at_fermi_levels": "above 4.52 eV", "formation_energy_in_r2scan_ev": 18.38, "correction_included_in_hse06_ev": 1.61, "bonds_of_the_added_Cu": "O at 1.93, O at 1.98, O at 2.05, O at 2.35 Å", "other_minima": [{"uncorrected_energy_over_this_in_hse06_ev": 0.66, "unpaired_electrons": 2, "carriers": "some trapped elsewhere in the film"}], "unpaired_electrons_tried_in_either_method": [0, 2], "starts": {"HSE06": 2, "r²SCAN": 11}, "largest_force_ev_per_angstrom": 0.021, "relaxed_positions_of_atoms_that_moved_over_0.15_angstrom": {"O1": [2.89, 5.48, 5.4], "O2": [9.63, 3.86, 9.48], "O14": [2.11, 11.2, 5.42], "O15": [3.32, 1.94, 1.29], "O22": [9.84, 9.32, 1.03], "O24": [10.28, 2.36, 7.34], "O26": [4.06, 1.48, 3.59], "O28": [4.44, 3.49, 9.47], "O29": [1.66, 6.27, 3.03], "O32": [5.24, 4.17, 6.59], "O33": [-0.21, 8.23, 2.61], "O36": [6.86, 3.81, 8.77], "O52": [4.25, 4.16, 0.97], "O53": [3.33, 2.17, 6.17], "O57": [0.93, 0.91, 7.75], "O65": [0.67, 2.0, 5.21], "O68": [1.85, 0.4, 2.99], "O71": [7.61, 2.46, 6.33], "O72": [9.69, 0.49, 5.44], "O75": [2.42, 3.38, 3.71], "Ta81": [4.85, 5.52, 5.59], "Ta99": [2.46, 1.43, 4.82], "Cu105": [4.82, 2.35, 7.44]}}]}